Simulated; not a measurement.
{"material": "amorphous SiO₂/largely crystalline HfO₂ with an oxide layer of 75% B and 25% Ag", "family": "dipole layers between amorphous silica and largely crystalline hafnia", "design": {"dopant": "Ag", "codopant": "B", "share": 75}, "added_cations_1e14_per_cm2": {"Ag": 1.81, "B": 5.44}, "method": "Learned potentials made this structure. NEP89 quenched the two films, and PET-MAD relaxed them, and then, with every mass set to 25 u, melted the middle of the stack at 5000 K, held it at 3200 K for 4.5 ps, cooled it to 1400 K in 9 ps and then to 100 K, and relaxed it. r²SCAN at 500 eV (PAW, Γ point, dipole correction) then relaxed it for up to 12 steps, towards 0.12 eV/Å. Atoms tagged 0 stayed where the potentials put them, and those tagged 2 moved as one body. The undoped stacks' and crystalline oxides' values were calculated beforehand in the DFT code, with the same PAW files. A threshold shift is the vacuum step of a blank, which is the same stack with a layer of HfO₂, less this stack's.", "check_against_measurements": "This method missed its check: for six elements, differences between mean shifts were 0.32 V off, where 0.25 was allowed and predicting no change gives 0.44. That supports a large change's direction, and not its size. The other quantities are unchecked. No measured shift was compared for Ag. No measured shift was compared for B.", "limits": "There is no silicon channel, gate metal or fixed charge, and the layer was put at the interface by hand. The potentials have no explicit long-range electrostatics. PET-MAD's energies favour large dipoles more than r²SCAN's do, so it probably exaggerates differences between layers. The slab's free faces can set its gap. The melt's height is fixed by an assumed volume for each oxide, which the added thickness mostly repeats.", "note": "This is one small glass. Its step scatters from glass to glass by 0.6 to 1.2 V, depending on the layer, so only the mean of many is a prediction. A state's shares are as the DFT code divides it among the atoms, and another division would give other shares.", "zero_of_the_shifts": "The blank only adds HfO₂ to HfO₂, which should shift nothing, yet its vacuum step lies 0.26 ± 0.05 V from that of the stack with no layer, for an unknown cause. So the zero of these shifts is unsure by about that much, and those from the blank were mostly more negative than the measured ones.", "threshold_shift_of_all_cells_V": {"mean": -0.613, "standard_error": 0.095, "cells": 127, "mean_from_the_stack_with_no_layer": -0.352}, "r2SCAN": {"vacuum_step_hafnia_less_silica_eV": -1.657, "slab_gap_eV": 3.582, "highest_filled_state_shares": {"Si": 0.01, "O": 0.7, "Hf": 0.02, "Ag": 0.26, "B": 0.01}, "lowest_empty_state_shares": {"Si": 0.0, "O": 0.47, "Hf": 0.49, "Ag": 0.03, "B": 0.01}, "threshold_shift_V": -0.275, "largest_force_left_eV_per_angstrom": 0.111, "dopants": {"Ag": {"effective_coordination_number": 4.55, "oxygen_bond_angstrom": 2.405, "share_of_its_oxygens_on_Si": 0.5, "share_of_its_oxygens_on_Hf": 0.6}, "B": {"effective_coordination_number": 2.81, "oxygen_bond_angstrom": 1.347, "share_of_its_oxygens_on_Si": 0.13, "share_of_its_oxygens_on_Hf": 0.73}}, "Si_O_Si_bridges": 46, "oxygens_on_one_Si": 4, "O_O_bonds": 0}, "structure_from_the_learned_potentials": {"cell_angstrom": [10.5, 10.5, 29.0], "elements": "Si O O O O Si Si O O O Si O Si O O Si Si O Si Si O O O O O O O Si O O Si O O O O O O O Si O Si Si O O Si O Si O O O O Si O O O O Si O O O Si O O Si O O Si O O Si Si Si O Hf Hf O O O O O O O O Hf O Hf O O O O O Hf O Hf O Hf O O O O O Hf Hf O O Hf Hf O O O O O Hf Hf O O O O Hf Hf O O O O Hf Hf O O O O Hf Hf O O Hf Hf O Hf Hf O O O Hf O Ag B O O O O B B Ag O O O B O B B O O", "tags": "000001011011011100101010101100101100001101100101011011011110000110100100221222121111112221212121122121112212111222111122122112111222222112212211111111111111111111", "positions_angstrom": [[2.89, 8.423, 5.971], [7.888, 6.806, 6.319], [8.286, 2.009, 7.297], [9.665, 8.575, 5.823], [4.387, 8.602, 5.395], [9.58, 1.575, 12.712], [6.776, 9.222, 8.852], [4.2, 3.303, 10.034], [5.765, 1.57, 14.131], [8.072, 8.752, 7.988], [0.364, 9.557, 12.348], [0.196, 5.399, 10.487], [1.938, 3.24, 7.038], [7.17, 10.375, 9.904], [6.684, 3.907, 13.063], [9.142, 5.7, 10.101], [1.843, 8.073, 8.512], [3.144, 2.26, 6.558], [8.498, 7.594, 12.181], [1.388, 6.0, 6.513], [6.401, 2.15, 10.655], [4.971, 0.527, 5.806], [1.839, 8.869, 12.52], [1.742, 9.541, 5.614], [8.141, 4.698, 10.896], [8.966, 5.626, 8.507], [8.862, 7.211, 10.63], [7.238, 5.124, 12.214], [0.643, 9.047, 7.971], [0.4, 2.81, 6.734], [0.475, 1.121, 10.262], [2.182, 4.626, 6.275], [4.336, 8.147, 11.712], [9.425, 2.689, 13.849], [7.006, 9.18, 5.56], [5.868, 2.868, 6.25], [1.496, 6.551, 8.044], [10.315, 5.756, 6.215], [2.75, 7.95, 11.524], [6.115, 8.008, 9.745], [8.16, 8.385, 6.394], [6.881, 0.742, 11.262], [8.188, 0.901, 12.2], [10.125, 0.452, 6.343], [8.85, 5.644, 6.884], [2.072, 1.504, 10.215], [0.329, 9.528, 6.433], [2.23, 8.277, 10.031], [4.987, 1.571, 8.309], [10.284, 2.13, 11.338], [2.458, 6.369, 11.721], [9.874, 1.693, 7.315], [0.264, 10.107, 10.809], [7.067, 8.369, 12.128], [2.157, 7.042, 5.535], [5.962, 6.049, 11.62], [5.837, 7.661, 11.302], [2.122, 3.882, 11.318], [9.726, 8.468, 12.736], [5.635, 9.435, 7.725], [4.702, 1.822, 6.717], [6.578, 3.609, 8.611], [3.113, 8.473, 7.588], [1.298, 5.238, 11.634], [0.062, 0.362, 13.269], [1.97, 3.516, 8.623], [2.603, 3.028, 10.024], [10.328, 1.296, 8.8], [8.047, 4.34, 6.42], [5.551, 2.648, 9.409], [7.188, 3.207, 7.142], [5.518, 9.542, 6.112], [3.433, 2.076, 21.777], [10.432, 0.605, 23.17], [9.62, 3.364, 15.721], [6.928, 2.075, 21.781], [5.177, 4.563, 23.547], [5.183, 7.004, 23.598], [5.458, 2.955, 17.111], [5.184, 9.812, 23.543], [10.313, 3.749, 17.671], [9.264, 6.231, 19.013], [8.581, 8.441, 19.984], [1.107, 2.096, 18.059], [2.955, 1.487, 18.404], [10.395, 9.151, 19.504], [10.429, 4.603, 21.59], [10.427, 7.327, 21.784], [10.438, 9.854, 21.586], [1.824, 7.185, 16.266], [1.685, 9.81, 23.541], [6.617, 6.566, 16.362], [3.43, 4.604, 21.591], [2.982, 6.631, 19.535], [10.43, 2.078, 21.784], [4.008, 3.224, 18.368], [6.34, 7.89, 18.116], [3.43, 7.324, 21.787], [8.678, 4.563, 23.545], [5.82, 9.739, 14.317], [6.935, 7.323, 21.778], [10.333, 4.587, 19.51], [10.368, 6.675, 17.121], [7.787, 3.254, 16.286], [1.684, 1.751, 23.593], [3.433, 0.605, 23.168], [5.999, 3.295, 15.057], [8.676, 7.007, 23.605], [8.226, 6.204, 12.987], [1.676, 3.736, 14.488], [8.652, 3.48, 19.883], [3.436, 9.849, 21.586], [6.931, 5.857, 23.174], [8.679, 3.193, 22.072], [3.8, 5.168, 18.63], [1.219, 6.03, 18.737], [1.648, 8.346, 19.971], [7.073, 8.057, 15.241], [6.929, 0.607, 23.172], [8.68, 8.443, 22.069], [7.824, 10.249, 15.593], [1.678, 4.559, 23.546], [8.684, 9.816, 23.538], [3.861, 8.125, 18.406], [7.118, 3.094, 18.48], [1.68, 8.44, 22.069], [6.819, 5.238, 18.339], [7.858, 1.23, 18.17], [0.099, 5.216, 15.396], [5.178, 1.756, 23.6], [5.18, 3.195, 22.072], [5.183, 8.441, 22.071], [1.674, 7.002, 23.599], [6.931, 9.853, 21.589], [10.426, 5.855, 23.175], [7.348, 6.675, 19.575], [1.415, 3.244, 19.753], [1.681, 3.193, 22.07], [3.428, 5.855, 23.177], [5.47, 2.974, 19.736], [8.678, 1.756, 23.599], [6.932, 4.601, 21.59], [9.018, 0.18, 17.057], [4.338, 7.027, 16.049], [4.269, 4.324, 12.66], [5.739, 0.371, 13.564], [6.082, 5.235, 15.157], [2.426, 3.247, 16.722], [5.247, 7.334, 20.052], [9.984, 8.683, 17.533], [5.141, 7.877, 18.78], [6.897, 9.365, 15.054], [3.403, 10.198, 19.387], [3.951, 3.529, 14.881], [0.609, 5.315, 13.089], [8.598, 6.296, 16.517], [2.723, 3.497, 15.404], [10.329, 1.539, 16.359], [3.099, 7.131, 16.17], [0.857, 4.824, 14.323], [5.678, 0.198, 12.182], [0.056, 0.472, 18.752]]}, "structure_after_r2SCAN": {"cell_angstrom": [10.5, 10.5, 29.0], "elements": "Si O O O O Si Si O O O Si O Si O O Si Si O Si Si O O O O O O O Si O O Si O O O O O O O Si O Si Si O O Si O Si O O O O Si O O O O Si O O O Si O O Si O O Si O O Si Si Si O Hf Hf O O O O O O O O Hf O Hf O O O O O Hf O Hf O Hf O O O O O Hf Hf O O Hf Hf O O O O O Hf Hf O O O O Hf Hf O O O O Hf Hf O O O O Hf Hf O O Hf Hf O Hf Hf O O O Hf O Ag B O O O O B B Ag O O O B O B B O O", "tags": "000001011011011100101010101100101100001101100101011011011110000110100100221222121111112221212121122121112212111222111122122112111222222112212211111111111111111111", "positions_angstrom": [[2.89, 8.423, 5.971], [7.888, 6.806, 6.319], [8.286, 2.009, 7.297], [9.665, 8.575, 5.823], [4.387, 8.602, 5.395], [9.52, 1.532, 12.676], [6.776, 9.222, 8.852], [4.189, 3.3, 10.035], [5.416, 1.577, 13.959], [8.072, 8.752, 7.988], [0.345, 9.542, 12.342], [0.187, 5.407, 10.466], [1.938, 3.24, 7.038], [7.185, 10.396, 9.862], [6.649, 3.873, 13.026], [9.131, 5.7, 10.097], [1.843, 8.073, 8.512], [3.144, 2.26, 6.558], [8.482, 7.572, 12.192], [1.388, 6.0, 6.513], [6.399, 2.159, 10.648], [4.971, 0.527, 5.806], [1.827, 8.872, 12.522], [1.742, 9.541, 5.614], [8.136, 4.686, 10.884], [8.966, 5.626, 8.507], [8.836, 7.204, 10.638], [7.22, 5.097, 12.196], [0.643, 9.047, 7.971], [0.4, 2.81, 6.734], [0.463, 1.105, 10.26], [2.182, 4.626, 6.275], [4.32, 8.115, 11.723], [9.287, 2.658, 13.78], [7.006, 9.18, 5.56], [5.868, 2.868, 6.25], [1.496, 6.551, 8.044], [10.315, 5.756, 6.215], [2.734, 7.948, 11.527], [6.113, 8.027, 9.766], [8.16, 8.385, 6.394], [6.854, 0.732, 11.22], [8.139, 0.829, 12.188], [10.125, 0.452, 6.343], [8.85, 5.644, 6.884], [2.058, 1.498, 10.231], [0.329, 9.528, 6.433], [2.228, 8.276, 10.032], [4.987, 1.571, 8.309], [10.237, 2.105, 11.322], [2.422, 6.37, 11.726], [9.874, 1.693, 7.315], [0.246, 10.087, 10.801], [7.053, 8.353, 12.164], [2.157, 7.042, 5.535], [5.955, 6.041, 11.602], [5.829, 7.66, 11.316], [2.099, 3.88, 11.316], [9.723, 8.436, 12.742], [5.635, 9.435, 7.725], [4.702, 1.822, 6.717], [6.578, 3.609, 8.611], [3.113, 8.473, 7.588], [1.272, 5.233, 11.623], [0.023, 0.348, 13.257], [1.97, 3.516, 8.623], [2.593, 3.021, 10.027], [10.328, 1.296, 8.8], [8.047, 4.34, 6.42], [5.543, 2.655, 9.406], [7.188, 3.207, 7.142], [5.518, 9.542, 6.112], [3.055, 1.93, 21.702], [10.054, 0.459, 23.095], [9.381, 3.297, 15.65], [6.55, 1.929, 21.706], [4.8, 4.417, 23.472], [4.806, 6.858, 23.522], [5.188, 2.85, 16.981], [4.806, 9.666, 23.468], [10.015, 3.633, 17.61], [8.91, 6.114, 18.902], [8.217, 8.299, 19.913], [0.822, 1.981, 18.009], [2.668, 1.405, 18.396], [10.03, 9.054, 19.433], [10.052, 4.457, 21.515], [10.049, 7.181, 21.709], [10.06, 9.708, 21.51], [1.496, 7.172, 16.234], [1.307, 9.664, 23.466], [6.311, 6.468, 16.27], [3.052, 4.458, 21.516], [2.621, 6.505, 19.465], [10.053, 1.932, 21.708], [3.743, 3.117, 18.241], [5.979, 7.751, 18.035], [3.053, 7.178, 21.712], [8.301, 4.417, 23.47], [5.581, 9.753, 14.215], [6.557, 7.177, 21.703], [9.98, 4.468, 19.434], [10.039, 6.586, 17.036], [7.521, 3.198, 16.16], [1.307, 1.605, 23.518], [3.056, 0.459, 23.093], [5.758, 3.26, 14.939], [8.299, 6.861, 23.53], [8.2, 6.177, 12.987], [1.376, 3.579, 14.465], [8.293, 3.373, 19.8], [3.059, 9.703, 21.511], [6.553, 5.711, 23.099], [8.301, 3.047, 21.997], [3.472, 5.052, 18.587], [0.874, 5.904, 18.665], [1.265, 8.228, 19.893], [6.708, 8.055, 15.276], [6.552, 0.461, 23.097], [8.302, 8.297, 21.994], [7.651, 10.199, 15.392], [1.3, 4.413, 23.47], [8.307, 9.67, 23.462], [3.494, 7.975, 18.301], [6.829, 2.966, 18.348], [1.302, 8.294, 21.994], [6.497, 5.139, 18.216], [7.579, 1.117, 18.004], [-0.117, 5.147, 15.339], [4.801, 1.61, 23.525], [4.802, 3.049, 21.997], [4.806, 8.295, 21.996], [1.297, 6.856, 23.524], [6.553, 9.707, 21.514], [10.048, 5.709, 23.1], [6.989, 6.555, 19.492], [1.036, 3.112, 19.72], [1.304, 3.047, 21.995], [3.05, 5.709, 23.102], [5.191, 2.841, 19.608], [8.301, 1.61, 23.524], [6.554, 4.455, 21.515], [8.783, 0.079, 16.92], [3.994, 6.904, 15.964], [4.206, 4.512, 12.689], [5.523, 0.367, 13.428], [5.75, 5.207, 14.995], [2.18, 3.114, 16.657], [4.887, 7.257, 19.979], [9.632, 8.586, 17.452], [4.775, 7.752, 18.687], [6.645, 9.352, 14.954], [3.164, 10.081, 19.317], [3.686, 3.516, 14.81], [0.557, 5.306, 13.066], [8.294, 6.181, 16.366], [2.465, 3.393, 15.337], [10.087, 1.458, 16.279], [2.765, 7.067, 16.106], [0.658, 4.737, 14.283], [5.608, 0.155, 12.054], [-0.239, 0.36, 18.67]]}, "run_times": ["melt and quench of 2 cells with the learned potential PET-MAD, 64 runs (162 atoms): 2,825 to 5,617 s each on 4 vCPUs (AMD EPYC, Intel Xeon).", "r²SCAN relaxation, 127 runs (162 atoms): 125 to 1,172 s each on 16 vCPUs (AMD EPYC, Intel Xeon).", "HSE06 single point, 4 runs (162 atoms): 470 to 717 s each on 16 vCPUs (AMD EPYC, Intel Xeon)."]}